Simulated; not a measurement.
{"material": "amorphous SiO₂/largely crystalline HfO₂ with an oxide layer of 75% Ba and 25% Dy", "family": "dipole layers between amorphous silica and largely crystalline hafnia", "design": {"dopant": "Ba", "codopant": "Dy", "share": 25}, "added_cations_1e14_per_cm2": {"Ba": 5.44, "Dy": 1.81}, "method": "Learned potentials made this structure. NEP89 quenched the two films, and PET-MAD relaxed them, and then, with every mass set to 25 u, melted the middle of the stack at 5000 K, held it at 3200 K for 4.5 ps, cooled it to 1400 K in 9 ps and then to 100 K, and relaxed it. r²SCAN in our DFT code at 500 eV (PAW, Γ point, dipole correction) then relaxed it for up to 12 steps, towards 0.12 eV/Å. Atoms tagged 0 stayed where the potentials put them, and those tagged 2 moved as one body. The undoped stacks' and crystalline oxides' values were calculated beforehand in our DFT code, with the same PAW files. A threshold shift is the vacuum step of a blank, which is the same stack with a layer of HfO₂, less this stack's. The learned potential is poor for open 4f shells, so it melted Y in place of Dy, and only the DFT relaxation tells the two apart. There Dy is trivalent, with its 4f electrons held in the core, so their levels are left out of the gap.", "check_against_measurements": "This method missed its check: for six elements, differences between mean shifts were 0.32 V off, where 0.25 was allowed and predicting no change gives 0.44. That supports a large change's direction, and not its size. The other quantities are unchecked. No measured shift was compared for Ba. Measured with Dy alone, in other stacks: about −0.25 V from a 1 nm cap, of which an unknown share reached the interface (Van Elshocht et al., Journal of Vacuum Science and Technology B 27, 209, 2009).", "limits": "There is no silicon channel, gate metal or fixed charge, and the layer was put at the interface by hand. The potentials have no explicit long-range electrostatics. PET-MAD's energies favour large dipoles more than r²SCAN's do, so it probably exaggerates differences between layers. The slab's free faces can set its gap. The melt's height is fixed by an assumed volume for each oxide, which the added thickness mostly repeats.", "note": "This is one small glass. Its step scatters from glass to glass by 0.6 to 1.2 V, depending on the layer, so only the mean of many is a prediction. A state's shares are as our DFT code divides it among the atoms, and another division would give other shares.", "caution": "Some of these results are doubtful; see the notes after them.", "zero_of_the_shifts": "The blank only adds HfO₂ to HfO₂, which should shift nothing, yet its vacuum step lies 0.26 ± 0.05 V from that of the stack with no layer, for an unknown cause. So the zero of these shifts is unsure by about that much, and those from the blank were mostly more negative than the measured ones.", "threshold_shift_of_all_cells_V": {"mean": -1.202, "standard_error": 0.08, "cells": 128, "mean_from_the_stack_with_no_layer": -0.937}, "r2SCAN": {"vacuum_step_hafnia_less_silica_eV": -0.331, "slab_gap_eV": 4.057, "highest_filled_state_shares": {"O": 0.94, "Si": 0.0, "Hf": 0.03, "Ba": 0.01, "Dy": 0.02}, "lowest_empty_state_shares": {"O": 0.7, "Si": 0.21, "Hf": 0.03, "Ba": 0.05, "Dy": 0.01}, "threshold_shift_V": -0.685, "largest_force_left_eV_per_angstrom": 0.049, "dopants": {"Ba": {"effective_coordination_number": 5.82, "oxygen_bond_angstrom": 2.692, "share_of_its_oxygens_on_Si": 0.5, "share_of_its_oxygens_on_Hf": 0.5}, "Dy": {"effective_coordination_number": 4.39, "oxygen_bond_angstrom": 2.222, "share_of_its_oxygens_on_Si": 0.67, "share_of_its_oxygens_on_Hf": 0.33}}, "Si_O_Si_bridges": 41, "oxygens_on_one_Si": 14, "O_O_bonds": 0}, "structure_from_the_learned_potentials": {"cell_angstrom": [10.5, 10.5, 30.0], "elements": "O Si O O O Si Si Si Si O O Si O O O O Si O O O O O O Si O Si O O O O O Si O O O O Si O O Si O O Si O Si Si O O O Si Si Si Si O Si Si O Si O O O Si Si O O O O O O O O O O Hf O O O Hf Hf Hf O O O Hf O O O O Hf Hf Hf Hf O Hf Hf O O O O O Hf Hf O O O Hf Hf Hf O O O O O O O Hf O O O O O O O Hf O O Hf Hf Hf O O Hf O O O O Hf O O O O O O Hf Ba Dy Ba Dy O O Ba O O O O O Ba O Ba Ba O", "tags": "10011101111111000001100011010111011110101011100001010001110100000111000122221112212121111111212211222121222122221112111221121212211122112211221211111111111111111", "positions_angstrom": [[7.982, 6.644, 12.911], [4.524, 10.298, 6.114], [1.972, 4.996, 6.66], [3.185, 10.108, 10.261], [2.704, 2.372, 10.588], [1.663, 10.241, 13.903], [3.104, 3.962, 7.23], [3.49, 2.705, 11.995], [8.064, 7.048, 11.365], [0.979, 8.679, 10.265], [10.368, 3.12, 13.258], [3.021, 7.768, 13.521], [1.474, 10.215, 12.282], [7.47, 3.754, 11.093], [4.598, 0.019, 7.752], [3.506, 0.895, 5.451], [0.924, 6.164, 7.125], [7.426, 4.479, 6.507], [9.435, 8.549, 8.824], [2.588, 3.198, 13.246], [7.566, 8.624, 11.375], [1.912, 10.171, 7.056], [0.801, 6.593, 8.694], [9.848, 1.529, 6.458], [3.985, 4.186, 11.347], [1.216, 2.871, 14.07], [3.828, 8.836, 5.89], [6.746, 0.626, 11.807], [4.62, 3.964, 6.563], [3.016, 9.339, 14.157], [1.285, 4.549, 10.463], [10.471, 7.6, 9.642], [3.237, 8.404, 8.408], [2.875, 7.991, 11.92], [1.6, 7.86, 16.728], [5.238, 0.249, 16.687], [2.156, 9.245, 11.163], [7.57, 10.186, 7.707], [6.516, 2.024, 14.227], [2.565, 8.672, 6.934], [1.678, 7.096, 14.194], [9.697, 3.078, 6.865], [5.912, 0.911, 13.187], [9.782, 7.322, 15.475], [0.774, 7.874, 15.341], [2.15, 1.126, 6.334], [9.974, 0.565, 7.771], [9.91, 5.659, 6.741], [6.497, 2.114, 7.094], [2.734, 4.059, 10.16], [7.138, 0.727, 6.524], [6.967, 9.979, 10.695], [8.919, 4.444, 7.213], [8.658, 4.427, 8.832], [4.135, 9.626, 9.037], [7.277, 4.623, 9.787], [5.633, 9.557, 9.829], [3.813, 0.391, 17.476], [6.092, 4.233, 8.709], [4.367, 7.112, 14.008], [2.488, 2.455, 7.23], [8.942, 10.105, 8.59], [6.124, 3.7, 7.166], [1.508, 7.546, 6.451], [8.492, 1.073, 5.679], [7.118, 6.197, 10.314], [8.339, 0.155, 9.992], [9.597, 6.899, 10.802], [3.309, 4.565, 8.695], [6.03, 0.002, 5.578], [0.724, 1.404, 5.601], [4.529, 1.616, 12.577], [3.56, 2.79, 22.731], [5.31, 3.907, 23.012], [0.064, 5.317, 22.531], [5.304, 5.278, 24.481], [1.838, 4.646, 20.734], [6.892, 0.061, 20.36], [5.846, 5.284, 17.289], [7.063, 1.324, 24.122], [7.061, 0.067, 22.54], [10.174, 4.468, 18.554], [1.809, 0.028, 24.494], [6.879, 1.6, 16.189], [7.058, 8.041, 22.723], [5.23, 1.385, 20.677], [6.97, 4.266, 18.861], [2.555, 0.212, 16.571], [1.826, 8.387, 18.771], [3.491, 0.352, 20.47], [10.418, 5.43, 20.334], [5.374, 2.809, 19.168], [3.549, 5.318, 22.531], [8.714, 3.098, 18.798], [8.814, 3.906, 23.015], [8.807, 5.281, 24.482], [1.85, 1.376, 20.631], [4.193, 4.574, 18.63], [8.816, 0.028, 24.492], [5.311, 0.029, 24.495], [5.308, 9.159, 23.022], [3.711, 5.419, 20.458], [3.557, 0.066, 22.538], [5.202, 9.338, 20.89], [0.063, 2.791, 22.733], [3.554, 6.569, 24.116], [1.811, 3.908, 23.019], [0.194, 0.236, 20.406], [0.062, 0.068, 22.534], [0.057, 8.042, 22.726], [5.314, 2.471, 24.542], [1.803, 7.721, 24.546], [8.793, 6.659, 20.445], [8.785, 9.844, 20.819], [8.768, 4.055, 20.82], [3.562, 1.322, 24.122], [6.672, 9.338, 18.823], [6.63, 5.133, 15.562], [6.758, 6.636, 18.596], [1.813, 2.471, 24.549], [5.308, 7.718, 24.544], [5.418, 6.66, 20.723], [0.343, 9.722, 18.647], [7.056, 6.571, 24.111], [7.021, 8.042, 15.788], [7.053, 5.317, 22.527], [5.227, 7.957, 19.148], [8.809, 9.159, 23.018], [0.063, 1.32, 24.122], [4.701, 7.062, 17.211], [3.716, 9.596, 18.622], [7.147, 5.598, 20.434], [7.065, 2.792, 22.728], [8.804, 7.721, 24.543], [7.133, 1.641, 19.048], [5.295, 4.069, 20.891], [1.806, 9.159, 23.019], [3.556, 8.042, 22.732], [8.464, 2.755, 16.802], [5.641, 3.028, 17.097], [1.807, 5.279, 24.493], [8.812, 2.472, 24.549], [9.906, 1.643, 19.28], [0.057, 6.573, 24.116], [9.973, 2.822, 10.814], [8.158, 8.921, 14.429], [0.136, 1.052, 16.728], [5.053, 8.628, 15.607], [1.416, 1.24, 14.34], [0.478, 9.396, 14.681], [5.848, 5.036, 13.113], [8.248, 0.132, 15.823], [5.96, 9.975, 13.937], [0.65, 6.879, 19.154], [3.773, 1.584, 18.593], [1.878, 9.292, 20.762], [9.083, 4.826, 14.864], [3.27, 7.117, 19.491], [8.775, 8.089, 18.051], [1.964, 5.084, 17.324], [1.112, 3.57, 15.509]]}, "structure_after_r2SCAN": {"cell_angstrom": [10.5, 10.5, 30.0], "elements": "O Si O O O Si Si Si Si O O Si O O O O Si O O O O O O Si O Si O O O O O Si O O O O Si O O Si O O Si O Si Si O O O Si Si Si Si O Si Si O Si O O O Si Si O O O O O O O O O O Hf O O O Hf Hf Hf O O O Hf O O O O Hf Hf Hf Hf O Hf Hf O O O O O Hf Hf O O O Hf Hf Hf O O O O O O O Hf O O O O O O O Hf O O Hf Hf Hf O O Hf O O O O Hf O O O O O O Hf Ba Dy Ba Dy O O Ba O O O O O Ba O Ba Ba O", "tags": "10011101111111000001100011010111011110101011100001010001110100000111000122221112212121111111212211222121222122221112111221121212211122112211221211111111111111111", "positions_angstrom": [[7.883, 6.598, 12.85], [4.524, 10.298, 6.114], [1.972, 4.996, 6.66], [3.181, 10.138, 10.236], [2.532, 2.378, 10.54], [1.634, 10.182, 13.92], [3.104, 3.962, 7.23], [3.37, 2.614, 11.943], [8.042, 7.036, 11.325], [0.954, 8.747, 10.21], [10.292, 3.029, 13.163], [2.864, 7.642, 13.393], [1.497, 10.207, 12.274], [7.476, 3.774, 11.081], [4.598, 0.019, 7.752], [3.506, 0.895, 5.451], [0.924, 6.164, 7.125], [7.426, 4.479, 6.507], [9.435, 8.549, 8.824], [2.512, 3.182, 13.194], [7.56, 8.618, 11.369], [1.912, 10.171, 7.056], [0.801, 6.593, 8.694], [9.848, 1.529, 6.458], [3.979, 4.053, 11.296], [1.134, 2.808, 13.998], [3.828, 8.836, 5.89], [6.628, 0.602, 11.733], [4.62, 3.964, 6.563], [2.927, 9.177, 14.096], [1.306, 4.656, 10.489], [10.478, 7.61, 9.646], [3.237, 8.404, 8.408], [2.83, 7.949, 11.8], [1.349, 7.669, 16.562], [4.959, 0.064, 16.517], [2.144, 9.265, 11.128], [7.57, 10.186, 7.707], [6.303, 1.865, 14.144], [2.565, 8.672, 6.934], [1.46, 7.031, 13.98], [9.697, 3.078, 6.865], [5.728, 0.764, 13.093], [9.565, 7.27, 15.248], [0.57, 7.791, 15.156], [2.15, 1.126, 6.334], [9.974, 0.565, 7.771], [9.91, 5.659, 6.741], [6.497, 2.114, 7.094], [2.708, 4.068, 10.154], [7.138, 0.727, 6.524], [6.944, 9.952, 10.663], [8.919, 4.444, 7.213], [8.658, 4.427, 8.832], [4.135, 9.626, 9.037], [7.276, 4.631, 9.775], [5.629, 9.485, 9.791], [3.519, 0.181, 17.279], [6.092, 4.233, 8.709], [4.169, 6.918, 13.898], [2.488, 2.455, 7.23], [8.942, 10.105, 8.59], [6.124, 3.7, 7.166], [1.508, 7.546, 6.451], [8.492, 1.073, 5.679], [7.124, 6.217, 10.23], [8.323, 0.148, 9.987], [9.594, 6.916, 10.805], [3.309, 4.565, 8.695], [6.03, 0.002, 5.578], [0.724, 1.404, 5.601], [4.327, 1.437, 12.484], [3.233, 2.574, 22.535], [4.983, 3.69, 22.816], [-0.264, 5.1, 22.335], [4.976, 5.061, 24.285], [1.51, 4.486, 20.499], [6.57, -0.141, 20.148], [5.571, 5.085, 17.118], [6.736, 1.107, 23.926], [6.734, -0.15, 22.344], [9.808, 4.36, 18.346], [1.482, -0.189, 24.298], [6.639, 1.406, 16.096], [6.73, 7.824, 22.527], [4.923, 1.185, 20.467], [6.657, 4.062, 18.688], [2.281, -0.043, 16.346], [1.516, 8.22, 18.601], [3.18, 0.157, 20.283], [10.087, 5.27, 20.15], [5.06, 2.612, 18.966], [3.221, 5.101, 22.335], [8.416, 2.932, 18.63], [8.487, 3.689, 22.819], [8.48, 5.064, 24.286], [1.547, 1.184, 20.45], [3.909, 4.38, 18.453], [8.488, -0.189, 24.296], [4.984, -0.188, 24.299], [4.981, 8.942, 22.826], [3.403, 5.219, 20.273], [3.23, -0.15, 22.342], [4.882, 9.133, 20.694], [-0.264, 2.574, 22.537], [3.227, 6.352, 23.92], [1.484, 3.691, 22.823], [-0.12, 0.056, 20.211], [-0.265, -0.148, 22.338], [-0.271, 7.826, 22.53], [4.987, 2.254, 24.346], [1.476, 7.504, 24.35], [8.459, 6.479, 20.309], [8.466, 9.67, 20.593], [8.451, 3.863, 20.628], [3.235, 1.105, 23.926], [6.334, 9.139, 18.62], [6.496, 4.962, 15.461], [6.455, 6.442, 18.438], [1.486, 2.254, 24.353], [4.981, 7.502, 24.348], [5.089, 6.46, 20.557], [0.051, 9.576, 18.438], [6.728, 6.354, 23.915], [6.81, 7.832, 15.614], [6.726, 5.1, 22.331], [4.909, 7.742, 18.977], [8.481, 8.942, 22.822], [-0.265, 1.103, 23.926], [4.428, 6.857, 17.016], [3.416, 9.4, 18.429], [6.827, 5.404, 20.263], [6.737, 2.575, 22.532], [8.477, 7.504, 24.347], [6.829, 1.429, 18.799], [4.974, 3.856, 20.702], [1.479, 8.942, 22.823], [3.229, 7.825, 22.536], [8.215, 2.589, 16.634], [5.351, 2.856, 16.901], [1.48, 5.062, 24.297], [8.485, 2.255, 24.353], [9.625, 1.498, 19.113], [-0.271, 6.356, 23.92], [10.006, 2.86, 10.741], [7.944, 8.747, 14.261], [-0.137, 0.917, 16.553], [4.853, 8.445, 15.489], [1.379, 1.203, 14.284], [0.371, 9.349, 14.572], [5.767, 4.971, 13.053], [8.001, -0.064, 15.712], [5.771, 9.796, 13.763], [0.308, 6.75, 19.003], [3.449, 1.389, 18.375], [1.563, 9.103, 20.564], [8.956, 4.671, 14.824], [2.948, 6.897, 19.267], [8.465, 7.933, 17.866], [1.703, 4.991, 17.242], [0.951, 3.497, 15.429]]}, "notes_on_the_results": {"known_limit": "Where our DFT code holds a lanthanide's 4f shell in the core, it uses pslibrary's PAW files with an added f projector. That projector was set by agreement with VASP, so a repeat in VASP isn't wholly independent. "}, "run_times": ["melt and quench of 2 cells with the learned potential PET-MAD, 64 runs (161 atoms): 2,192 to 5,043 s each on 4 vCPUs (AMD EPYC, Intel Xeon).", "r²SCAN relaxation in our DFT code, 128 runs (161 atoms): 113 to 1,314 s each on 16 vCPUs (AMD EPYC, Intel Xeon).", "HSE06 single point in our DFT code, 4 runs (161 atoms): 537 to 1,134 s each on 16 vCPUs (AMD EPYC, Intel Xeon)."]}